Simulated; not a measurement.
{"formula": "C4H8Cl2GeO2", "space_group": "C2/c", "property": "orbital make-up of the electronic states", "method": {"name": "r²SCAN+rVV10, with Löwdin's projections of the states", "program": "our DFT code", "known_error": "In our tests on 61 crystals, our DFT code and VASP agreed within 0.05 eV on a centre and 1 point on a share nine times in ten, but another choice of orbitals often changes a share by 10 to 60% of itself, and typically moves a centre by 0.1 eV, or by 0.3 for an early metal's d and 0.7 for a metal's p."}, "notes": ["Our DFT code projects the states on free atoms' orbitals, made orthogonal by Löwdin's method, and our own script averages over energy, so counts and shares are approximate.", "A shell's centre is the mean energy of the middle 80% of its filled states, over all its element's atoms, and its marks are the means around their 10% and 90% points. Its count includes its share of the bonds, so a formally empty shell has one too.", "What a shell has below the lowest energy that is counted, as in the 2s bands of N, O and F, is left out, so its count can be short.", "Energies are from the valence-band top, and states are counted down to −12 eV, or −17 for Ge 4s. A shell may have gaps between its marks, so its centre is a mean and needn't be a level. Weight in a distant band can pull a mark far out, and the centre too.", "The shares of the highest filled and the lowest empty state are means over any states that are degenerate with them. Those within 0.3 eV can differ, since a flatter band nearby can outweigh that state.", "The rest of the states lies in shells that aren't named, such as most elements' outer s, or in no orbital, as between the atoms.", "The remaining notes are on the crystal's structure and ground state.", "The gap in r²SCAN+rVV10 is typically 20 to 30% too narrow, by our tests."], "values": {"filled_shells": {"Ge 4s": {"electrons_per_atom": 1.8, "centre_eV": -5.0, "lower_mark_eV": -10.7, "upper_mark_eV": -0.2}, "Ge 4p": {"electrons_per_atom": 1.3, "centre_eV": -2.61, "lower_mark_eV": -5.5, "upper_mark_eV": -0.3}, "H 1s": {"electrons_per_atom": 0.7, "centre_eV": -5.41, "lower_mark_eV": -10.0, "upper_mark_eV": -2.1}, "C 2p": {"electrons_per_atom": 2.7, "centre_eV": -5.57, "lower_mark_eV": -8.6, "upper_mark_eV": -2.6}, "O 2p": {"electrons_per_atom": 4.5, "centre_eV": -4.58, "lower_mark_eV": -9.4, "upper_mark_eV": -1.2}, "Cl 3p": {"electrons_per_atom": 5.4, "centre_eV": -2.02, "lower_mark_eV": -4.1, "upper_mark_eV": -1.0}}, "shares_within_0.3_eV_of_the_valence_band_top_percent": {"Cl 3p": 37, "Ge 4s": 22, "O 2p": 18, "Ge 4p": 11, "C 2p": 7, "H 1s": 2, "the rest": 2}, "shares_within_0.3_eV_of_the_conduction_band_bottom_percent": {"Ge 4p": 55, "C 2p": 14, "Cl 3p": 6, "H 1s": 4, "O 2p": 3, "Ge 4s": 1, "the rest": 18}, "shares_of_the_highest_filled_state_percent": {"Cl 3p": 34, "O 2p": 21, "Ge 4s": 20, "C 2p": 10, "Ge 4p": 10, "H 1s": 3, "the rest": 3}, "shares_of_the_lowest_empty_state_percent": {"Ge 4p": 54, "C 2p": 15, "Cl 3p": 4, "H 1s": 4, "O 2p": 3, "Ge 4s": 1, "the rest": 19}}, "structure": {"cell": {"a": 7.521, "b": 11.63, "c": 8.576, "beta": 96.42}, "sites": [["Ge", "4e", 0, 0.0234, 0.25], ["H", "8f", 0.1211, 0.3599, 0.9066], ["H", "8f", 0.1205, 0.4313, 0.4075], ["H", "8f", 0.1636, 0.2899, 0.7294], ["H", "8f", 0.1636, 0.3603, 0.2314], ["C", "8f", 0.0984, 0.3631, 0.7784], ["C", "8f", 0.0984, 0.434, 0.2791], ["O", "8f", 0.1817, 0.4645, 0.7239], ["Cl", "8f", 0.0173, 0.1592, 0.4465]], "relaxed_in": "r²SCAN+rVV10", "starting_structure": "a measured one from the Crystallography Open Database"}, "ground_state": {"method": "r²SCAN+rVV10", "program": "our DFT code", "energy_above_hull_meV_per_atom": 179, "magnetic_order": "none"}, "run_times": {"this_property": ["Our DFT code, r²SCAN+rVV10 single point with density of states (34 atoms, 48 k-points, 567-point k-mesh for the density of states): 36 s on 16 vCPUs (AMD EPYC)."]}}